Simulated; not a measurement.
{"formula": "Cd2ZnTe2Se", "space_group": "Cmc2_1", "property": "point defect", "of": {"defect": "In on Cd's site"}, "method": {"name": "r²SCAN+rVV10 supercell at one k-point, searched from several starting structures in PBEsol, corrected for its size, and set against HSE06's band edges", "program": "VASP 6.6.1, with our DFT code for the band edges and the permittivity, and pydefect 0.10.1 for the correction", "known_error": "Twenty donors' levels were 0.15 eV from measured ones on average, but the seven deeper than 0.1 eV were 0.4 off and the worst 1.4; formation energies were 0.5 eV off for Schottky and Frenkel pairs, nearly all in halides, and a like calculation of neutral oxygen vacancies was 0.8 eV off."}, "notes": ["Charges from +1 to −1 were calculated, in a supercell of 48 atoms whose images lie 10.4 Å apart. There, at one mean-value k-point, away from Γ, VASP relaxed twelve defect structures with PBEsol, and then, with r²SCAN+rVV10, the best at each charge that the defect held. A relaxation stops, often at its first step in the second functional, once it is predicted to gain under 4 meV more in the first or 8 meV in the second, and that gain is counted. One that runs out of steps may have up to 50 meV left. The size correction (after Kumagai and Oba) uses a static permittivity of 10.0 to 10.5 by axis.", "Only the nearest neighbours are listed, so longer bonds may be left out.", "The remaining notes are on the crystal's structure and ground state.", "The gap in r²SCAN+rVV10 is typically 20 to 30% too narrow, by our tests.", "With spin–orbit coupling a gap in r²SCAN+rVV10 is usually too narrow, so it needn't be nearer the real one than the gap without."], "caution": "Some of these results are doubtful; see the notes after them.", "values": {"host_band_gap_eV": 1.75, "stable_charges": [1, 0], "further_charges_may_be_stable": true, "transition_levels": [{"charges": "+1/0", "above_valence_band_eV": null, "below_conduction_band_eV": null}], "formation_energy_with_fermi_level_at_valence_band_top_eV": {"+1": -0.8, "0": null, "-1": 2.69}, "formation_energy_with_fermi_level_in_mid_gap_eV": 0.07, "growth_for_these_energies": {"favours_the_defect": "most", "chemical_potentials_from_elements_at_0_K_eV": {"In": -0.01, "Cd": -0.16}, "in_equilibrium_with": ["the phases into which the crystal would decompose, in its place", "solid CdTe from the Materials Project", "solid InTe (structure by analogy)"]}, "unpaired_electrons": {"+1": 0, "0": 1}}, "structure": {"cell": {"a": 13.283, "b": 7.594, "c": 7.158}, "sites": [["Cd", "8b", 0.1564, 0.1779, 0], ["Zn", "4a", 0, 0.3558, 0.4768], ["Te", "8b", 0.1562, 0.1794, 0.6063], ["Se", "4a", 0, 0.3562, 0.1321]], "relaxed_in": "r²SCAN+rVV10", "starting_structure": "a calculated one from the Alexandria database"}, "ground_state": {"method": "r²SCAN+rVV10", "program": "our DFT code", "energy_above_hull_meV_per_atom": 30, "magnetic_order": "none"}, "notes_on_the_results": {"notes": ["Aligned by the mean electrostatic potential, HSE06's valence-band top lies 0.24 eV below r²SCAN+rVV10's, and its conduction-band bottom 0.20 eV above r²SCAN+rVV10's, whose gap is 1.31 eV with the supercell's settings. These values leave out spin–orbit coupling, which narrows the ground state's gap by 0.20 eV. Unless it is said below, a deep level stays put while those edges move, so its depth changes by that edge's shift.", "It isn't known whether the defect can turn negative.", "At a charge of +1, it has 1 Se at 2.63 Å and 3 Te at 2.78 Å, where Cd had 1 Se at 2.65 Å and 3 Te at 2.82 Å. At a charge of 0 the defect has the localised electron. 35% of its orbital is on one In, with 14% on one Se and 32% in all on three Te nearby. The In's bond to Se, of 2.63 Å, lengthens by 0.14 Å, and its 3 bonds to Te, of 2.78 Å, lengthen by 0.16 Å.", "At a charge of −1 it or the atoms near it can rearrange, but the best such structure that was found misses being stable by 0.11 eV where it comes nearest: it has 2 Se at 2.91 to 3.38 Å, 4 Te at 2.92 to 3.65 Å, 1 Zn at 2.99 Å and 1 Cd at 3.31 Å, where Cd had 1 Se at 2.65 Å and 3 Te at 2.82 Å (of which 1 Te is now 4.39 Å away), and lies 2.0 Å off the site.", "These energies put the crystal 30 meV per atom above its competing phases of other formulas, which is within the functional's error, so it is taken as level with them, which narrows the chemical potentials' range or fixes them.", "These further numbers aren't settled. The distortion that traps the electron costs 0.39 eV, so that its light would peak at 1.24 eV.", "At a charge of 0 the electron is loosely trapped. In our tests such ones came out up to 1.1 eV deeper than in HSE06, so that charge's energy and levels aren't settled.", "These numbers aren't settled, and are only for information. With the Fermi level at the valence-band top, the formation energy came out at 0.83 eV at a charge of 0. A localised carrier's energy is from an orbital of the distorted cell without it, and moves with its band edge from r²SCAN to HSE06. Counted from the valence-band top, the runs put the level (+1/0) at 1.63 eV.", "With the Fermi level less than 0.80 eV above the valence-band top its energy is below zero, so it would form until it had pushed the Fermi level back."]}, "run_times": {"this_property": ["Our DFT code, r²SCAN single point, 2 runs (12 atoms): 11 s (36 k-points) and 20 s (120 k-points) on 4 vCPUs (AMD EPYC 9R45).", "Our DFT code, r²SCAN single point with band energies, 3 runs (12 atoms): from 31 s (64 k-points, bands at 4 k-points) to 43 s (36 k-points, bands at 51 k-points) on 4 vCPUs (Intel Xeon), summing to 1.9 min.", "Our DFT code, HSE06 single point (12 atoms, 48 k-points): 3.2 min on 16 vCPUs (AMD EPYC).", "Our DFT code, r²SCAN DFPT Γ-point phonons, permittivity and Born charges with their ground state (12 atoms, 72 k-points, 6×6×6 k-mesh for the density and further k-points of its own for the field's response): 3.8 min on 16 vCPUs (Intel Xeon).", "pydefect, finite-size charge corrections, 17 runs: 2 to 5 s each on 4 vCPUs, summing to 42 s.", "Its runs, timed or not, include those on the perfect crystal, and any on an element, but not those behind its hull of competing phases."]}}